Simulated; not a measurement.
{"formula": "Ag6CrSiO8", "space_group": "I4_1/amd", "property": "Seebeck coefficient against doping and temperature", "of": {"carriers": "holes"}, "method": {"name": "Boltzmann equation at a constant relaxation time, on HSE06's bands with spin–orbit coupling, as our own script fitted them to its levels and r²SCAN's", "program": "The DFT code and BoltzTraP2 26.3.1", "known_error": "In our tests on five undoped semimetals at 300 K, it had the wrong sign in two, and missed the measured coefficients by 8 to 79 μV/K, while it gave another, Fe₂VAl, a false gap of about 1 eV. In later tests with the DFT code on ScAs and WSi₂, whose bands overlap by over 1 eV, it had the right signs, and missed their small coefficients by up to 7 μV/K. In our tests on 16 doped crystals with gaps under 1 eV in r²SCAN, it missed 66 measured coefficients by 20 μV/K in the median, and nine in ten by under 70."}, "notes": ["BoltzTraP2 interpolated the bands from 45 k-points that symmetry leaves distinct, and misses further points near the edges by about 1 meV.", "Each mass is that of one parabolic band with as many holes and the same conductivity or Seebeck coefficient. Those are of the holes alone, and count the undoped crystal's own among them.", "The values without an axis are for grains of all orientations side by side.", "While one sign of carrier conducts, the coefficient depends on how the relaxation time changes with energy, and not on its length. The second set of values has scattering in proportion to the density of states, which in doped crystals missed measurements by more, nearly always falling short, and sometimes had the wrong sign.", "The highest power factor is sought among the dopings of 10¹⁷ to 10²¹ per cm³ that give the coefficient the carriers' own sign, and leave the Fermi level within 0.5 eV of the gap.", "Doping only moves the Fermi level in the static crystal's bands, which is crude at 10²¹ per cm³. Phonon drag and polarons are left out, and whether the crystal can be so doped or so heated isn't calculated."], "caution": "Some of these results are doubtful; see the notes after them.", "structure": {"origin_choice": 2, "cell": {"a": 6.952, "c": 18.215}, "sites": [["Ag", "8e", 0, 0.25, 0.1386], ["Ag", "16f", 0.2927, 0, 0], ["Cr", "4a", 0, 0.75, 0.125], ["Si", "4b", 0, 0.25, 0.375], ["O", "16h", 0, 0.0544, 0.9261], ["O", "16h", 0, 0.0562, 0.3234]], "relaxed_in": "r²SCAN", "starting_structure": "a calculated one from the Materials Project"}, "values": {"net_doping_per_cm3": [1e+18, 1e+19, 1e+20, 1e+21], "seebeck_coefficient_microvolt_per_K": {"300 K": [526, 329, 149, 37], "600 K": [585, 419, 228, 59], "900 K": [-110, 388, 267, 82]}, "seebeck_coefficient_with_scattering_by_density_of_states_microvolt_per_K": {"300 K": [473, 277, 103, 4], "600 K": [456, 361, 173, 14], "900 K": [-353, 190, 213, 35]}, "seebeck_coefficient_by_axis_microvolt_per_K": {"a": {"300 K": [526, 329, 149, 30], "600 K": [580, 415, 223, 51], "900 K": [-129, 377, 260, 72]}, "c": {"300 K": [526, 329, 148, 45], "600 K": [592, 425, 235, 69], "900 K": [-82, 402, 278, 94]}}, "conductivity_over_relaxation_time_1e18_per_ohm_m_s": {"300 K": [0.021, 0.21, 2.0, 15], "600 K": [0.019, 0.18, 1.8, 13], "900 K": [0.083, 0.16, 1.5, 10]}, "conductivity_over_relaxation_time_by_axis_1e18_per_ohm_m_s": {"a": {"300 K": [0.019, 0.19, 1.8, 13], "600 K": [0.017, 0.16, 1.6, 11], "900 K": [0.076, 0.14, 1.3, 8.6]}, "c": {"300 K": [0.025, 0.24, 2.3, 21], "600 K": [0.023, 0.22, 2.1, 17], "900 K": [0.099, 0.21, 1.8, 14]}}, "undoped_seebeck_coefficient_microvolt_per_K": {"600 K": -286, "900 K": -239}, "undoped_seebeck_coefficient_with_scattering_by_density_of_states_microvolt_per_K": {"600 K": -532, "900 K": -390}, "undoped_seebeck_coefficient_by_axis_microvolt_per_K": {"a": {"600 K": -297, "900 K": -253}, "c": {"600 K": -271, "900 K": -217}}, "undoped_conductivity_over_relaxation_time_1e18_per_ohm_m_s": {"600 K": 0.0059, "900 K": 0.094}, "undoped_conductivity_over_relaxation_time_by_axis_1e18_per_ohm_m_s": {"a": {"600 K": 0.0054, "900 K": 0.086}, "c": {"600 K": 0.0069, "900 K": 0.11}}, "undoped_carriers_of_each_sign_per_cm3": {"600 K": 9e+16, "900 K": 1.5e+18}, "fermi_level_below_the_valence_band_top_eV": {"300 K": [-0.1, -0.03, 0.05, 0.23], "600 K": [-0.25, -0.13, 0.0, 0.21], "900 K": [-0.37, -0.25, -0.06, 0.19]}, "conductivity_mass_in_electron_masses": {"300 K": [1.4, 1.4, 1.4, 1.8], "600 K": [1.5, 1.6, 1.6, 2.2], "900 K": [1.9, 1.9, 1.9, 2.7]}, "seebeck_mass_in_electron_masses": {"300 K": [1.3, 1.3, 1.3, 1.2], "600 K": [1.3, 1.3, 1.3, 1.0], "900 K": [1.2, 1.2, 1.2, 0.95]}, "highest_power_factor_over_relaxation_time_1e10_W_per_m_K2_s": {"300 K": 4.4, "600 K": 10, "900 K": 13}, "doping_at_that_power_factor_per_cm3": {"300 K": 1e+20, "600 K": 2e+20, "900 K": 3e+20}, "seebeck_coefficient_at_that_power_factor_microvolt_per_K": {"300 K": 134, "600 K": 160, "900 K": 180}, "gap_of_these_bands_eV": 0.68}, "ground_state": {"method": "r²SCAN", "program": "dft", "energy_above_hull_meV_per_atom": 0, "magnetic_order": "none"}, "notes_on_the_results": {"notes": ["The bands are r²SCAN's, corrected by a fit to HSE06's own levels at 33 k-points. Near the edges the fit misses a point that is left out of it by about 3 meV, on average.", "The bands have a gap of 0.68 eV, against next to no gap or overlap in r²SCAN with spin–orbit coupling. HSE06 was made self-consistent on a thin k-mesh, which can widen a narrow gap by about 0.05 eV.", "Within 0.3 eV of their top, the valence bands have maxima at Γ (one valley).", "If the real crystal has a gap, even HSE06 may leave it too narrow or closed, since the structure was relaxed without one, which can move the bonds that set it.", "The undoped crystal's own electrons and holes change the coefficient by 10 μV/K or more up to 10¹⁸ per cm³ at 600 K and up to 10¹⁹ at 900 K, and the second set's often at heavier doping and lower temperature too. Those values, of which some even have their sign reversed, hang on the gap, and on giving electrons and holes the same relaxation time.", "The undoped values hang on the gap, and the coefficient above all on the assumption that electrons and holes have the same relaxation time. At 600 K they hold only for a perfect crystal, since a real one's defects can outnumber so few carriers. At 300 K the gap is too wide for the sums to give them.", "The remaining notes are on the crystal's structure and ground state.", "The ground state's bands, in r²SCAN, touch or overlap only slightly, and that functional can close a real gap."]}, "run_times": {"this_property": ["r²SCAN+SOC single point with band energies, 4 runs (32 atoms, 147 k-points): from 49 s (bands at 3 k-points) to 1.9 min (bands at 43 k-points) on 16 vCPUs, summing to 5.7 min.", "Gaussian-process model of a hybrid's correction to the bands, 3 runs: 1 to 2 s each on 4 vCPUs (AMD EPYC), summing to 4 s.", "HSE06+SOC single point with band energies, 5 runs (32 atoms, 9 k-points, bands at 6 k-points, light settings): 2.8 to 4.0 min each on 32 vCPUs (Intel Xeon), summing to 17 min.", "BoltzTraP2, band interpolation and Boltzmann transport (32 atoms, 8 bands, 45 irreducible k-points): 2 s on 4 vCPUs (AMD EPYC).", "BoltzTraP2, band interpolation and search for valleys (32 atoms, 8 bands, 45 irreducible k-points): 1 s on 4 vCPUs (AMD EPYC).", "Together these used 10 vCPU-hours."]}}